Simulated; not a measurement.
{"formula": "CeMn2I8", "space_group": "C2/m", "property": "electric field gradients and quadrupole couplings", "method": {"name": "r²SCAN+U+rVV10 (U = 1.7 eV on Mn)", "program": "dft", "known_error": "In our tests on 74 crystals, none a known magnet or with a U, 83 quadrupole couplings lay typically 10% from the measured ones, but small ones can be far off, and in four salts with nearly degenerate d orbitals Fe's Mössbauer splittings were mostly 1.6 to 3 times too large."}, "notes": ["The gradients are for atoms at rest. Vzz is the tensor's principal value of largest size. A coupling is the size of eQVzz/h, for the isotope's tabulated quadrupole moment Q (Stone, IAEA, INDC(NDS)-0833, 2021). A site's number counts its element's sites in the structure's order.", "Spin–orbit coupling is left out, which can move the gradients at and beside Ce and I. In our tests it moved some heavy elements' by next to nothing, and Bi's in Bi₂Se₃ by over half.", "The gradients are those of the magnetic state, whose order, uneven filling of the orbitals or slight distortion can give a site a gradient or an asymmetry that the structure's symmetry forbids. Where it makes a site's atoms differ, the largest is given. An NQR line leaves out the hyperfine field of that order, which would split it.", "The remaining notes are on the crystal's structure and ground state.", "r²SCAN leaves the 4f electron of trivalent Ce at the Fermi level, which can make an insulator a metal. A partly filled 4f shell has several states in r²SCAN, and a calculation can end in one that is up to 0.1 eV per atom above the lowest.", "In our tests on five chlorides and bromides, the gap in r²SCAN with a U was up to 1.5 eV too narrow.", "With spin–orbit coupling a gap in r²SCAN+U+rVV10 is usually too narrow, so it needn't be nearer the real one than the gap without.", "r²SCAN+U+rVV10 can choose the wrong magnetic order, or give one to a crystal that really has none."], "caution": "The crystal's structure or ground state is in some doubt; see the notes after the results.", "values": {"sites": {"Ce": {"Vzz_1e21_V_per_m2": null}, "Mn": {"Vzz_1e21_V_per_m2": -1.34, "asymmetry": 0.42, "isotope": "55Mn", "quadrupole_coupling_size_MHz": 10.7, "highest_NQR_line_MHz": 3.1}, "I1": {"Vzz_1e21_V_per_m2": 10.7, "asymmetry": 0.22, "Vzz_axis": "towards a neighbouring Ce", "isotope": "127I", "quadrupole_coupling_size_MHz": 178, "highest_NQR_line_MHz": 53.0}, "I2": {"Vzz_1e21_V_per_m2": -25.7, "asymmetry": 0.24, "Vzz_axis": "along b", "isotope": "127I", "quadrupole_coupling_size_MHz": 427, "highest_NQR_line_MHz": 127}, "I3": {"Vzz_1e21_V_per_m2": -23.1, "asymmetry": 0.69, "Vzz_axis": "at 88° to its shortest bond (to Mn)", "isotope": "127I", "quadrupole_coupling_size_MHz": 385, "highest_NQR_line_MHz": 107}}}, "structure": {"cell": {"a": 11.775, "b": 11.582, "c": 8.075, "beta": 115.25}, "sites": [["Ce", "2a", 0, 0, 0], ["Mn", "4i", 0.3402, 0, 0.3728], ["I", "4i", 0.1313, 0, 0.7623], ["I", "4i", 0.474, 0, 0.7418], ["I", "8j", 0.1861, 0.1859, 0.2376]], "relaxed_in": "r²SCAN+U+rVV10 (U = 1.7 eV on Mn)", "starting_structure": "a calculated one from the Alexandria database"}, "ground_state": {"method": "r²SCAN+U+rVV10", "program": "dft", "energy_above_hull_meV_per_atom": 106, "magnetic_order": "antiferromagnetic"}, "notes_on_the_results": {"notes": ["In 10²¹ V/m², Vzz comes out as −12.2 (asymmetry 0.15) at Ce. That isn't given as a value, since the f shell may be partly filled, and this calculation can't be relied on for which of its orbitals are filled.", "By Löwdin's projections, I1's p orbital along the axis of Vzz holds 1.66 electrons, and the two across it 1.80 each on average; I2's p orbital along the axis of Vzz holds 1.94 electrons, and the two across it 1.77 each on average; I3's p orbital along the axis of Vzz holds 1.88 electrons, and the two across it 1.72 each on average. These counts move charge from anions to cations, so they compare only between sites with like neighbours, and to about 0.03 electron. In our tests an imbalance of under 0.2 electron followed the gradient poorly.", "The remaining notes are on the crystal's structure and ground state.", "The ground state's band edges weren't searched for again with spin–orbit coupling, so its gap with that may be too wide.", "Its Ce comes out tetravalent, with no moment, which is doubtful in a compound without N, O, F or Cl: in our tests Ce was trivalent in all 30 such compounds that had a gap and a measured structure, though most of their formulas ask for that. So the real crystal, if it exists, may have moments on Ce, and then a narrower gap or none, whatever the method's usual error."]}, "run_times": {"this_property": ["r²SCAN+U+rVV10 single point with electric field gradients (22 atoms, 50 k-points, spin-polarised): 91 s on 16 vCPUs (Intel Xeon).", "r²SCAN+U+rVV10 single point (22 atoms, 50 k-points, spin-polarised): 3.8 min on 16 vCPUs (Intel Xeon).", "Together these used 85 vCPU-minutes."]}}